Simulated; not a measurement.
{"material": "amorphous SiO₂/largely crystalline HfO₂ with an oxide layer of 75% W and 25% Ge", "family": "dipole layers between amorphous silica and largely crystalline hafnia", "design": {"dopant": "W", "codopant": "Ge", "share": 25}, "added_cations_1e14_per_cm2": {"Ge": 1.81, "W": 5.44}, "method": "Learned potentials made this structure. NEP89 quenched the two films, and PET-MAD relaxed them, and then, with every mass set to 25 u, melted the middle of the stack at 5000 K, held it at 3200 K for 4.5 ps, cooled it to 1400 K in 9 ps and then to 100 K, and relaxed it. r²SCAN at 500 eV (PAW, Γ point, dipole correction) then relaxed it for up to 12 steps, towards 0.12 eV/Å. Atoms tagged 0 stayed where the potentials put them, and those tagged 2 moved as one body. The undoped stacks' and crystalline oxides' values were calculated beforehand in the DFT code, with the same PAW files. A threshold shift is the vacuum step of a blank, which is the same stack with a layer of HfO₂, less this stack's.", "check_against_measurements": "This method missed its check: for six elements, differences between mean shifts were 0.32 V off, where 0.25 was allowed and predicting no change gives 0.44. That supports a large change's direction, and not its size. The other quantities are unchecked. No measured shift was compared for Ge. No measured shift was compared for W.", "limits": "There is no silicon channel, gate metal or fixed charge, and the layer was put at the interface by hand. The potentials have no explicit long-range electrostatics. PET-MAD's energies favour large dipoles more than r²SCAN's do, so it probably exaggerates differences between layers. The slab's free faces can set its gap. The melt's height is fixed by an assumed volume for each oxide, which the added thickness mostly repeats.", "note": "This is one small glass. Its step scatters from glass to glass by 0.6 to 1.2 V, depending on the layer, so only the mean of many is a prediction. A state's shares are as the DFT code divides it among the atoms, and another division would give other shares.", "zero_of_the_shifts": "The blank only adds HfO₂ to HfO₂, which should shift nothing, yet its vacuum step lies 0.26 ± 0.05 V from that of the stack with no layer, for an unknown cause. So the zero of these shifts is unsure by about that much, and those from the blank were mostly more negative than the measured ones.", "threshold_shift_of_all_cells_V": {"mean": -0.291, "standard_error": 0.09, "cells": 120, "mean_from_the_stack_with_no_layer": -0.028}, "r2SCAN": {"vacuum_step_hafnia_less_silica_eV": -1.054, "slab_gap_eV": 3.248, "highest_filled_state_shares": {"O": 0.95, "Si": 0.0, "Hf": 0.05, "W": 0.0, "Ge": 0.0}, "lowest_empty_state_shares": {"O": 0.39, "Si": 0.0, "Hf": 0.08, "W": 0.53, "Ge": 0.0}, "threshold_shift_V": -0.361, "largest_force_left_eV_per_angstrom": 0.109, "dopants": {"Ge": {"effective_coordination_number": 3.96, "oxygen_bond_angstrom": 1.745, "share_of_its_oxygens_on_Si": 0.43, "share_of_its_oxygens_on_Hf": 0.29}, "W": {"effective_coordination_number": 4.26, "oxygen_bond_angstrom": 1.82, "share_of_its_oxygens_on_Si": 0.11, "share_of_its_oxygens_on_Hf": 0.59}}, "Si_O_Si_bridges": 44, "oxygens_on_one_Si": 8, "O_O_bonds": 0}, "structure_from_the_learned_potentials": {"cell_angstrom": [10.5, 10.5, 30.0], "elements": "O O O O O Si Si O Si Si Si O Si Si O O O Si O Si Si O O Si Si Si O O O O O Si O O O O O O O O Si O O O Si O O O O O O O O Si O O O Si Si O Si Si Si O Si O Si O O O O O Hf O O O Hf O Hf O O O O O O O Hf O O O Hf Hf O O O O Hf O O O O O O Hf Hf O Hf O Hf O O Hf O O Hf Hf O O Hf O Hf O Hf O Hf O Hf O O Hf O Hf O O Hf O O O O O O O Hf Hf O O O O O O W Ge O O W O Ge O O O O O O O O W O O W O W O W O", "tags": "101011000000111100101101001100010011001110100001010111001011010010110110211222221212112212212221212111111112222111222112211211122212121221211211111111111111111111111111111111", "positions_angstrom": [[9.582, 7.381, 10.109], [6.463, 9.793, 5.053], [8.212, 6.108, 11.985], [7.145, 3.904, 5.434], [5.428, 6.236, 11.969], [9.29, 0.824, 8.785], [5.062, 9.721, 5.891], [4.737, 3.018, 5.977], [2.286, 0.317, 5.971], [1.471, 7.931, 7.24], [6.609, 5.971, 8.326], [3.157, 4.156, 7.707], [1.772, 4.998, 11.705], [9.514, 6.032, 11.001], [1.222, 8.204, 8.849], [1.497, 3.47, 12.131], [5.326, 6.929, 7.952], [5.747, 4.28, 6.169], [0.706, 8.916, 11.434], [3.699, 2.698, 7.167], [0.104, 8.634, 9.947], [9.148, 9.212, 13.21], [3.79, 0.089, 5.335], [4.109, 6.624, 12.826], [8.681, 3.822, 6.002], [6.807, 9.943, 8.32], [9.805, 9.99, 9.542], [1.145, 9.087, 14.079], [4.597, 8.189, 5.781], [6.177, 4.528, 7.72], [0.676, 4.201, 8.346], [3.911, 1.916, 9.876], [8.748, 3.639, 7.622], [8.982, 10.395, 5.114], [0.393, 5.847, 11.835], [6.797, 5.906, 9.879], [1.889, 9.407, 6.682], [8.011, 6.479, 7.606], [9.74, 2.193, 9.539], [7.669, 0.804, 8.648], [2.138, 4.008, 8.982], [4.516, 2.015, 8.386], [8.054, 9.585, 16.826], [9.978, 0.842, 7.33], [9.97, 1.032, 5.714], [5.452, 10.163, 7.43], [8.366, 7.775, 5.291], [2.395, 2.504, 9.658], [2.732, 6.909, 6.987], [0.301, 0.691, 12.705], [0.962, 0.732, 5.107], [9.776, 0.13, 15.471], [4.247, 0.396, 10.357], [0.21, 9.57, 12.83], [9.45, 2.54, 5.355], [2.49, 1.681, 6.844], [3.238, 0.55, 12.995], [7.912, 9.303, 5.632], [5.72, 10.414, 10.933], [6.407, 9.445, 9.811], [9.066, 6.73, 6.346], [6.78, 5.56, 11.439], [4.341, 6.862, 6.642], [4.889, 5.607, 5.737], [5.903, 2.655, 11.909], [9.337, 5.275, 5.664], [9.726, 3.69, 8.899], [6.543, 1.289, 11.304], [0.046, 7.358, 6.676], [2.32, 5.085, 10.166], [9.304, 4.731, 10.049], [7.828, 9.237, 7.266], [9.561, 9.414, 23.407], [1.034, 7.31, 19.901], [7.451, 0.972, 18.703], [0.174, 0.664, 23.127], [6.892, 7.663, 24.498], [5.741, 2.414, 24.937], [4.302, 2.412, 23.418], [2.933, 9.405, 24.88], [9.283, 9.352, 21.274], [0.489, 5.914, 24.943], [7.238, 0.409, 14.47], [5.742, 5.917, 24.937], [2.938, 5.544, 12.657], [4.177, 9.292, 21.306], [6.893, 4.164, 24.503], [2.932, 5.908, 24.891], [0.194, 9.534, 17.67], [0.174, 4.162, 23.131], [9.558, 2.414, 23.41], [7.99, 4.301, 20.842], [2.896, 0.662, 22.932], [5.422, 4.162, 23.121], [2.933, 2.404, 24.896], [4.616, 3.785, 19.186], [9.56, 5.914, 23.406], [4.047, 2.379, 21.388], [0.489, 2.411, 24.947], [8.764, 7.977, 19.081], [5.795, 9.538, 17.843], [7.057, 8.146, 15.072], [3.747, 5.961, 21.22], [9.108, 0.674, 17.498], [7.299, 7.789, 17.511], [1.893, 1.785, 19.959], [7.839, 7.473, 20.833], [5.423, 7.66, 23.112], [4.304, 5.91, 23.417], [2.899, 7.65, 22.932], [8.18, 2.417, 24.875], [2.703, 7.706, 20.792], [1.425, 4.313, 19.984], [1.673, 9.62, 20.734], [1.641, 7.659, 24.516], [1.64, 4.159, 24.523], [8.149, 4.164, 22.918], [5.962, 2.222, 16.771], [1.777, 1.839, 13.125], [8.149, 0.668, 22.918], [6.89, 0.664, 24.501], [9.236, 5.938, 21.278], [0.033, 8.972, 19.658], [8.18, 9.414, 24.868], [0.265, 2.786, 19.674], [9.451, 2.52, 21.239], [3.075, 0.592, 20.888], [2.897, 4.151, 22.939], [0.49, 9.411, 24.944], [4.306, 9.41, 23.409], [0.551, 2.034, 17.628], [1.642, 0.66, 24.519], [5.476, 7.156, 16.887], [0.177, 7.664, 23.122], [3.284, 4.11, 20.617], [5.742, 9.414, 24.93], [8.181, 5.918, 24.87], [5.58, 9.608, 12.31], [8.151, 7.662, 22.915], [1.852, 7.588, 16.397], [1.882, 2.506, 15.002], [5.42, 0.664, 23.116], [8.098, 0.722, 20.654], [5.615, 2.139, 18.851], [6.759, 9.595, 20.691], [2.087, 10.454, 16.195], [6.311, 7.554, 19.346], [8.659, 2.468, 16.726], [10.309, 4.719, 16.4], [3.448, 8.07, 12.481], [0.738, 8.784, 15.953], [4.067, 9.544, 13.205], [3.46, 2.048, 17.434], [5.653, 2.551, 13.53], [8.289, 9.621, 14.846], [4.626, 4.211, 15.527], [5.276, 7.815, 15.342], [4.438, 9.299, 14.898], [4.601, 0.53, 19.489], [3.74, 8.211, 19.129], [9.799, 0.656, 19.462], [6.808, 3.958, 11.694], [4.512, 2.867, 11.073], [9.038, 3.954, 18.898], [7.428, 4.248, 15.435], [5.285, 9.118, 19.461], [6.868, 2.532, 20.512], [7.955, 5.891, 17.362], [8.788, 4.302, 17.013], [4.629, 6.576, 14.34], [5.96, 3.212, 15.279], [9.709, 7.939, 15.647], [2.008, 1.657, 16.606], [6.751, 5.738, 20.899]]}, "structure_after_r2SCAN": {"cell_angstrom": [10.5, 10.5, 30.0], "elements": "O O O O O Si Si O Si Si Si O Si Si O O O Si O Si Si O O Si Si Si O O O O O Si O O O O O O O O Si O O O Si O O O O O O O O Si O O O Si Si O Si Si Si O Si O Si O O O O O Hf O O O Hf O Hf O O O O O O O Hf O O O Hf Hf O O O O Hf O O O O O O Hf Hf O Hf O Hf O O Hf O O Hf Hf O O Hf O Hf O Hf O Hf O Hf O O Hf O Hf O O Hf O O O O O O O Hf Hf O O O O O O W Ge O O W O Ge O O O O O O O O W O O W O W O W O", "tags": "101011000000111100101101001100010011001110100001010111001011010010110110211222221212112212212221212111111112222111222112211211122212121221211211111111111111111111111111111111", "positions_angstrom": [[9.61, 7.381, 10.152], [6.463, 9.793, 5.053], [8.206, 6.092, 11.985], [7.145, 3.904, 5.434], [5.429, 6.235, 11.996], [9.301, 0.816, 8.793], [5.062, 9.721, 5.891], [4.737, 3.018, 5.977], [2.286, 0.317, 5.971], [1.471, 7.931, 7.24], [6.609, 5.971, 8.326], [3.157, 4.156, 7.707], [1.761, 4.939, 11.725], [9.513, 6.014, 11.013], [1.225, 8.208, 8.852], [1.523, 3.414, 12.193], [5.326, 6.929, 7.952], [5.747, 4.28, 6.169], [0.732, 8.924, 11.468], [3.699, 2.698, 7.167], [0.126, 8.636, 9.977], [9.158, 9.173, 13.204], [3.79, 0.089, 5.335], [4.09, 6.592, 12.838], [8.681, 3.822, 6.002], [6.807, 9.943, 8.32], [9.824, 9.985, 9.553], [1.116, 9.051, 14.168], [4.597, 8.189, 5.781], [6.177, 4.528, 7.72], [0.676, 4.201, 8.346], [3.898, 1.906, 9.874], [8.748, 3.639, 7.622], [8.982, 10.395, 5.114], [0.38, 5.781, 11.854], [6.78, 5.907, 9.881], [1.889, 9.407, 6.682], [8.011, 6.479, 7.606], [9.747, 2.192, 9.536], [7.679, 0.795, 8.654], [2.135, 3.989, 8.979], [4.516, 2.015, 8.386], [7.863, 9.305, 16.82], [9.978, 0.842, 7.33], [9.97, 1.032, 5.714], [5.452, 10.163, 7.43], [8.366, 7.775, 5.291], [2.381, 2.481, 9.637], [2.732, 6.909, 6.987], [0.312, 0.661, 12.792], [0.962, 0.732, 5.107], [9.675, -0.046, 15.597], [4.219, 0.384, 10.352], [0.225, 9.536, 12.887], [9.45, 2.54, 5.355], [2.49, 1.681, 6.844], [3.231, 0.525, 13.059], [7.912, 9.303, 5.632], [5.696, 10.406, 10.922], [6.39, 9.437, 9.803], [9.066, 6.73, 6.346], [6.769, 5.556, 11.443], [4.341, 6.862, 6.642], [4.889, 5.607, 5.737], [5.898, 2.637, 11.894], [9.337, 5.275, 5.664], [9.726, 3.688, 8.897], [6.532, 1.282, 11.261], [0.046, 7.358, 6.676], [2.305, 5.039, 10.185], [9.29, 4.734, 10.035], [7.828, 9.237, 7.266], [9.368, 9.216, 23.545], [0.884, 7.098, 19.986], [7.256, 0.751, 18.774], [-0.02, 0.466, 23.265], [6.699, 7.465, 24.636], [5.548, 2.216, 25.075], [4.108, 2.214, 23.556], [2.74, 9.207, 25.018], [9.12, 9.147, 21.415], [0.295, 5.716, 25.081], [7.225, 0.311, 14.521], [5.548, 5.719, 25.075], [2.928, 5.517, 12.645], [4.006, 9.106, 21.432], [6.7, 3.966, 24.641], [2.738, 5.71, 25.029], [0.018, 9.296, 17.773], [-0.019, 3.964, 23.268], [9.365, 2.216, 23.548], [7.849, 4.05, 20.962], [2.702, 0.464, 23.07], [5.228, 3.964, 23.259], [2.739, 2.206, 25.034], [4.619, 3.579, 19.304], [9.366, 5.716, 23.544], [3.769, 2.172, 21.503], [0.296, 2.213, 25.085], [8.628, 7.779, 19.266], [5.602, 9.367, 17.983], [6.979, 8.04, 14.706], [3.631, 5.799, 21.367], [8.909, 0.43, 17.56], [7.199, 7.593, 17.743], [1.62, 1.222, 19.858], [7.682, 7.229, 20.996], [5.229, 7.462, 23.25], [4.111, 5.712, 23.555], [2.705, 7.452, 23.069], [7.987, 2.22, 25.013], [2.519, 7.501, 20.932], [1.444, 3.89, 20.091], [1.481, 9.34, 20.996], [1.448, 7.461, 24.654], [1.446, 3.961, 24.661], [7.956, 3.966, 23.056], [5.789, 1.98, 16.738], [1.773, 1.801, 13.23], [7.955, 0.47, 23.056], [6.696, 0.466, 24.638], [9.073, 5.732, 21.407], [-0.105, 8.787, 19.804], [7.987, 9.216, 25.006], [0.148, 2.476, 19.781], [9.325, 2.286, 21.364], [2.876, 0.371, 21.016], [2.703, 3.954, 23.077], [0.297, 9.214, 25.082], [4.112, 9.212, 23.547], [0.371, 1.857, 17.695], [1.448, 0.462, 24.656], [5.522, 7.055, 16.823], [-0.016, 7.466, 23.26], [3.291, 3.952, 20.717], [5.548, 9.216, 25.068], [7.988, 5.72, 25.008], [5.563, 9.62, 12.309], [7.958, 7.464, 23.053], [1.718, 7.433, 16.447], [1.838, 2.302, 15.16], [5.226, 0.466, 23.254], [7.911, 0.522, 20.771], [5.456, 1.878, 18.839], [6.581, 9.411, 20.81], [1.994, 10.284, 16.424], [6.136, 7.353, 19.492], [8.463, 2.272, 16.858], [10.18, 4.465, 16.493], [3.452, 8.053, 12.503], [0.625, 8.656, 16.029], [4.075, 9.519, 13.236], [3.361, 1.901, 17.627], [5.673, 2.476, 13.512], [8.218, 9.451, 14.818], [4.489, 4.013, 15.507], [5.302, 7.735, 15.286], [4.446, 9.241, 14.924], [4.437, 0.349, 19.644], [3.574, 8.008, 19.261], [9.571, 0.418, 19.537], [6.786, 3.953, 11.69], [4.497, 2.852, 11.074], [8.957, 3.723, 19.03], [7.281, 4.116, 15.592], [5.109, 8.938, 19.597], [6.732, 2.292, 20.615], [7.897, 5.719, 17.517], [8.669, 4.095, 17.154], [4.548, 6.491, 14.369], [5.859, 3.049, 15.306], [9.632, 7.809, 15.582], [1.905, 1.492, 16.787], [6.609, 5.488, 20.992]]}, "run_times": ["melt and quench of 2 cells with the learned potential PET-MAD, 64 runs (174 atoms): 2,269 to 6,109 s each on 4 vCPUs (AMD EPYC, Intel Xeon).", "r²SCAN relaxation, 127 runs (174 atoms): 127 to 1,361 s each on 16 vCPUs (AMD EPYC, Intel Xeon).", "HSE06 single point, 4 runs (174 atoms): 421 to 807 s each on 16 vCPUs (AMD EPYC, Intel Xeon)."]}